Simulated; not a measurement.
{"formula": "Ba4Bi2N", "space_group": "I4/mmm", "property": "magnetic ground state among collinear orders", "method": {"name": "r²SCAN+rVV10", "program": "dft", "known_error": "On metals with no moment on V to Ni or in an f shell in our tests, it told rightly whether a magnet has a net moment or is an antiferromagnet in 4 of 7, gave moments to 7 of 18 that have no magnetic order, and made weak magnets' moments several times too large. Its competing phases and elements may have used any of our builds. Put on one zero, their energies agreed within 0.13 meV per atom in nine of ten, but about one magnetic run in fifty ended in another state."}, "notes": ["The moments are spins alone, and a site's is that within a sphere whose radius is about 0.4 of its atom's shortest bond.", "The values with spin–orbit coupling rest on a further run, with no atom moved and the spins started along c. All the others leave it out.", "r²SCAN+rVV10 can give a metal moments that are too large, or that the real one lacks, and can choose the wrong order."], "caution": "Some of these results are doubtful; see the notes after them.", "values": {"magnetic_order": "ferromagnetic", "kind_of_order_is_decided_in_this_method": false, "net_moment_μB_per_formula_unit": 0.69, "magnetisation_T": 0.031, "site_moments_μB": {"N": 0.64}, "spin_polarisation_at_fermi_level_percent": -24, "with_spin_orbit": {"sizes_of_spin_moments_μB": {"N": 0.56}, "net_spin_moment_μB_per_formula_unit": 0.58}, "without_it_on_the_same_k_points": {"sizes_of_spin_moments_μB": {"N": 0.69}, "net_spin_moment_μB_per_formula_unit": 0.79}, "list_of_orders": [{"order": "spins opposed in none of the N–N pairs at 5.31 Å and all at 10.00 Å", "energy_meV_per_magnetic_atom": -0.1}, {"order": "parallel spins", "energy_meV_per_magnetic_atom": 0}, {"order": "spins opposed in 1/4 of the N–N pairs at 5.31 Å and 1/4 at 10.00 Å", "energy_meV_per_magnetic_atom": 42}, {"order": "spins opposed in half of the N–N pairs at 5.31 Å and half at 10.00 Å (0.4 μB on N)", "energy_meV_per_magnetic_atom": 56}]}, "structure": {"cell": {"a": 5.31, "c": 18.532}, "sites": [["Ba", "4c", 0, 0.5, 0], ["Ba", "4e", 0, 0, 0.1676], ["Bi", "4e", 0, 0, 0.3611], ["N", "2a", 0, 0, 0]], "relaxed_in": "r²SCAN+rVV10", "starting_structure": "a calculated one from the Alexandria database"}, "ground_state": {"method": "r²SCAN+rVV10", "program": "dft", "energy_above_hull_meV_per_atom": 86}, "notes_on_the_results": {"notes": ["By their coarse meshes of k-points, the list's energies can be several meV off.", "The polarisation is averaged over about 0.1 eV, and is negative since it favours the minority spin.", "The magnetic order is undecided, since the lowest states are too close to rank with confidence. One of them has opposed spins and no net moment, and the values are for another.", "This is the lowest state found from six collinear starts. The list's distances and energies, per N, are from rougher runs with fewer k-points, on the structure relaxed from parallel spins. With the two compared states relaxed and with the full k-points, the best other state lies within 0.1 meV per N of it. The list leaves out the state without moments, which lies at +114.", "It isn't a half-metal: the majority spin has a gap of 0.94 eV, but the Fermi level lies 0.24 eV below it."]}}